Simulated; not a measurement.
{"title": "Ta dissolved in V₂N", "series": ["Guests in V₂N, between the sites", "Guests in V₂N, on the V site", "Ta in conducting nitrides, between the sites", "Ta in conducting nitrides, on a metal's site"], "method": "Plane-wave PAW DFT in our DFT code, in a neutral periodic cell of the ideal crystal, of fixed size, at 0 K, with no zero-point energy or spin–orbit coupling. The learned potential PET-MAD-S 1.6 proposed starting structures, and gives none of the values. r²SCAN relaxed them with quicker settings: a 2×2×2 k-mesh, a smearing of 0.2 eV, coarser grids, larger cores for a host's late metals, and plane waves that fade out around 390 eV. r²SCAN's energies are single points at those structures, on a 6×6×6 mesh (interpolated from a coarser one) with that cutoff at 510 eV and a search for lower electronic and magnetic states, and are extrapolated from a smearing of 0.1 eV to none. PBEsol, RPBE and optB86b-vdW gave single points on the coarse mesh, with spin only where r²SCAN has moments and with those structures stretched to each one's own lattice, and take r²SCAN's correction for the mesh. Tantalum has 13 valence electrons.", "definitions": "A solution energy is that of putting one guest atom in the crystal, and is positive where that costs energy. The guest comes from body-centred cubic Ta. A removed host atom goes to a reservoir at either of two limits. Each is where the host meets that pure element (body-centred cubic V; N₂ gas) or, if that comes first, where the other element's vacancies cost nothing. Each method has its own limits, which are named as in r²SCAN. These are outer bounds, which ignore antisites, the host's other compounds and any that the guest would form. A relaxation volume is by how much the defect would swell the crystal at a fixed shape (which the bulk modulus also assumes), from the cell's pressure. The strain energy is roughly what that swelling would take off the solution energy, and hasn't been taken off. A route's highest saddle includes the making of any vacancy, and so is its activation energy in equilibrium, along its easiest direction. Routes and sites that aren't listed aren't compared, and may be lower.", "known_errors": "These solution energies haven't been checked against measurements. Interstitials' barriers in compounds haven't been checked against measurements. In compounds, activation energies were on average 51% off the measured ones, and 9 of 10 were too high. That misses our mark for the values. In tests, a final mesh 1.6 times as dense moved 9 solution energies by 0.03 eV on average (0.9% of their size, and 0.06 eV at most). Cells of twice the size moved 15 solution energies by 0.05 eV on average (1.4% of their size, and 0.19 eV at most). VASP in our DFT code's place moved 9 solution energies by 0.01 eV on average (0.3% of their size, and 0.03 eV at most).", "doubts": ["Some of these results are doubtful; see the notes after them."], "host": {"name": "V₂N", "structure": "ε-Fe₂N type, a hexagonal metal with half its octahedral holes filled", "space_group": "P-31m (162)", "r²SCAN lattice constants, Å": [4.876, 4.876, 4.515], "r²SCAN bulk modulus, GPa": 287, "supercell": "108 sites, at least 10.75 Å from their images", "formation energy, eV per atom": {"r²SCAN": -1.1, "PBEsol": -1.12, "RPBE": -0.85, "optB86b-vdW": -1.1}, "r²SCAN mean Bader charges, e": {"V": 0.89, "N": -1.79}, "r²SCAN chemical potentials, in eV from the pure elements'": {"V-rich": {"V": 0.0, "N": -3.29}, "N-rich": {"V": -1.64, "N": 0.0}}}, "sites": {"on the V site": {"solution energy, eV": {"against pure V": {"r²SCAN": 0.48, "PBEsol": 0.48, "RPBE": 0.43, "optB86b-vdW": 0.46}, "V-rich": {"r²SCAN": 0.48, "PBEsol": 0.48, "RPBE": 0.43, "optB86b-vdW": 0.46}, "N-rich": {"r²SCAN": -1.16, "PBEsol": -1.21, "RPBE": -0.85, "optB86b-vdW": -1.19}}, "agreement": "r²SCAN, PBEsol, RPBE and optB86b-vdW put its value against pure V from 0.43 to 0.48 eV, a spread of 10% of r²SCAN's value.", "in r²SCAN": {"guest's nearest atoms' distances, Å": {"N": [2.06, 2.07, 2.07]}, "guest's Bader charge, e": 0.87, "guest's Bader volume, Å³": 14.7, "guest's moment, μB": 0.0, "relaxation volume, Å³": 5.0, "those distances in the perfect crystal, Å": {"N": [1.98, 1.98, 1.98]}, "guest's distance from the site, Å": 0.03, "largest move of a host atom, Å": 0.09, "strain energy of the fixed cell, eV": 0.02, "atoms around the guest (x y z from it, Å)": "N -0.86 1.48 1.14; N -0.83 -1.45 -1.22; N 1.67 0.00 -1.22; V 0.81 -1.40 2.21; V 0.82 1.44 2.23; V -1.66 0.01 2.24; V 2.47 -1.40 -0.02; V -0.02 -2.84 -0.02; V 2.44 1.44 -0.05; V -2.47 -1.40 -0.05; V 0.81 -1.40 -2.35; V 0.84 1.43 -2.34; V -1.66 -0.01 -2.34; V 0.02 2.87 -0.01; V -2.50 1.42 -0.01; N 1.62 -2.81 1.09; N 1.62 2.84 -1.18; N -3.27 0.01 -1.18"}}, "added, as an interstitial": {"solution energy, eV": {"r²SCAN": 5.66, "PBEsol": 5.62, "RPBE": 5.54, "optB86b-vdW": 5.36}, "agreement": "r²SCAN, PBEsol, RPBE and optB86b-vdW put it from 5.36 to 5.66 eV, a spread of 5% of r²SCAN's value.", "in r²SCAN": {"form": "The guest is on a site of V, 0.08 Å from its centre. An atom of V (3.4 Å from the guest) lies off the sites, 2.18 Å from an atom of V.", "guest's nearest atoms' distances, Å": {"N": [2.07, 2.08, 2.08]}, "guest's Bader charge, e": 0.93, "guest's Bader volume, Å³": 14.9, "guest's moment, μB": 0.0, "relaxation volume, Å³": 17.7, "atoms around the guest (x y z from it, Å)": "N -0.71 -1.42 -1.33; N -0.78 1.58 1.11; N 1.69 0.06 -1.21; V 0.87 -1.35 2.20; V -1.42 0.26 2.39; V 0.91 1.51 2.20; V 0.09 -2.82 -0.09; V 2.50 -1.35 -0.03; V -2.41 1.51 -0.04; V 0.88 -1.33 -2.39; V -1.62 0.04 -2.37; V 2.48 1.49 -0.07; V 0.87 1.47 -2.37; V 0.07 2.92 -0.03; V -2.41 -1.78 -0.55; V -3.16 -0.51 1.06; N -3.21 0.01 -1.14; N 1.68 -2.77 1.07", "strain energy of the fixed cell, eV": 0.25}}}, "compared": {"V-rich": {"lowest of these sites": {"r²SCAN": "V site", "PBEsol": "V site", "RPBE": "V site", "optB86b-vdW": "V site"}, "each route's highest saddle over the guest on its lowest site, eV": {"as an interstitial": {"r²SCAN": 6.99, "PBEsol": 6.91, "RPBE": 6.74, "optB86b-vdW": 6.67}, "by V vacancies": {"r²SCAN": 5.33, "PBEsol": 5.67, "RPBE": 4.96, "optB86b-vdW": 5.42}}, "lowest of these routes": {"r²SCAN": "by V vacancies", "PBEsol": "by V vacancies", "RPBE": "by V vacancies", "optB86b-vdW": "by V vacancies"}}, "N-rich": {"lowest of these sites": {"r²SCAN": "V site", "PBEsol": "V site", "RPBE": "V site", "optB86b-vdW": "V site"}, "each route's highest saddle over the guest on its lowest site, eV": {"as an interstitial": {"r²SCAN": 8.63, "PBEsol": 8.6, "RPBE": 8.01, "optB86b-vdW": 8.32}, "by V vacancies": {"r²SCAN": 3.68, "PBEsol": 3.98, "RPBE": 3.69, "optB86b-vdW": 3.78}}, "lowest of these routes": {"r²SCAN": "by V vacancies", "PBEsol": "by V vacancies", "RPBE": "by V vacancies", "optB86b-vdW": "by V vacancies"}}}, "notes_on_the_results": {"doubts": ["The route as an interstitial has doubts, which its own record lists."]}, "run_times": ["r²SCAN relaxation of the perfect supercell, in our DFT code (108 atoms): 55 s on 16 vCPUs (AMD EPYC).", "r²SCAN single points at the full cutoff, on the fine mesh with a search for lower electronic states, and on the coarse mesh, in our DFT code (108 atoms): 657 s on 16 vCPUs (AMD EPYC).", "single points in PBEsol, RPBE, optB86b-vdW, in our DFT code (108 atoms): 103 s on 8 vCPUs (AMD EPYC).", "relaxations of a reference crystal or molecule in each functional, in our DFT code, 8 runs (1 to 9 atoms): 5 to 49 s each on 8 vCPUs (AMD EPYC).", "a search for single sites' forms with the learned potential PET-MAD-S 1.6, which only proposes structures (108 atoms): 60 s on 4 vCPUs (Intel Xeon).", "r²SCAN relaxations of one site, in our DFT code (108 atoms): 243 s on 8 vCPUs (Intel Xeon 6975P-C).", "r²SCAN single points at the full cutoff, on the fine mesh with a search for lower electronic states, and on the coarse mesh, in our DFT code, 13 runs (108 to 109 atoms): 35 to 61 s each on one H100.", "single points in PBEsol, RPBE, optB86b-vdW, in our DFT code, 2 runs (108 to 109 atoms): 10 to 63 s each on one H100.", "a search for forms and paths with the learned potential PET-MAD-S 1.6, which only proposes structures (109 atoms): 4,505 s on 8 vCPUs (AMD EPYC).", "a stretch of the search for the lowest path, which is many r²SCAN relaxations and elastic bands, in our DFT code (109 atoms): 1,390 s on one H100."]}